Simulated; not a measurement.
{"material": "amorphous Hf₅₈Sr₄₂ oxynitride with 35% N", "nominal_atomic_percent": {"Hf": 24.74, "N": 20.07, "O": 37.28, "Sr": 17.91}, "how_its_cells_were_made": "The learned potential PET-MAD-S 1.6 cooled 6 melts of about 100 atoms (starting temperature 4400 to 4500 K) at 98 to 99 K/ps, with its pressure corrected to DFT's, to 45% of their starting temperature, and then to 300 K in a few ps. VASP, in r²SCAN+rVV10 without spin, then relaxed each glass's atoms and volume at 0 K. Springs kept the hot anions from pairing. So fast a quench leaves more disorder than a real glass has, and the composition may really crystallise or unmix.", "cell": "Number 1 of 6. One cell's values scatter about the glass's.", "atoms_in_the_cell": {"Hf": 25, "N": 20, "O": 38, "Sr": 18}, "structure": {"method": "A learned potential's quench, last relaxed in r²SCAN+rVV10 by our DFT code.", "cubic_cell_side_angstrom": 11.677, "positions_angstrom": {"Hf": [[0.11, 1.87, 6.56], [6.86, 7.12, 0.02], [5.71, 8.06, 5.89], [6.73, 2.76, 3.74], [11.23, 7.28, 4.92], [6.32, 10.72, 4.28], [9.57, 10.06, 10.86], [5.99, 5.82, 9.12], [3.13, 7.58, 8.04], [0.28, 4.88, 7.69], [4.16, 1.94, 5.73], [7.68, 1.01, 10.25], [9.05, 4.08, 8.75], [2.92, 3.91, 8.54], [9.14, 7.3, 7.99], [11.65, 4.1, 11.36], [8.65, 9.05, 5.46], [1.42, 0.98, 3.6], [3.81, 2.77, 2.64], [3.7, 10.82, 2.82], [3.18, 10.3, 6.13], [4.02, 0.5, 9.08], [6.91, 0.68, 1.5], [8.4, 4.31, 0.5], [5.66, 4.77, 5.83]], "N": [[4.92, 3.64, 4.29], [5.85, 10.81, 2.29], [3.9, 0.32, 7.01], [10.46, 3.19, 7.49], [7.2, 8.74, 4.16], [5.24, 6.47, 4.75], [8.55, 11.61, 0.3], [2.1, 10.96, 4.44], [7.54, 8.14, 6.93], [2.15, 5.83, 7.65], [7.45, 3.88, 5.4], [9.79, 3.81, 10.6], [5.85, 0.24, 10.02], [4.61, 9.71, 4.71], [5.62, 2.19, 2.0], [9.47, 8.61, 9.36], [2.86, 0.93, 2.14], [2.61, 2.4, 4.54], [6.93, 5.15, 10.91], [2.91, 9.52, 1.63]], "O": [[3.05, 10.92, 10.12], [11.38, 2.04, 4.49], [7.54, 8.99, 11.43], [7.79, 2.53, 8.85], [1.57, 3.33, 6.99], [7.98, 3.91, 2.52], [10.37, 8.12, 6.59], [1.08, 4.09, 9.55], [10.38, 0.38, 6.49], [5.9, 1.07, 4.95], [10.33, 9.18, 4.14], [10.47, 4.25, 1.42], [0.31, 2.17, 11.66], [3.45, 2.3, 9.66], [4.55, 8.99, 7.33], [0.91, 0.74, 7.94], [8.03, 1.03, 3.12], [8.8, 11.45, 9.17], [7.57, 2.43, 0.14], [5.27, 7.21, 1.14], [11.39, 10.7, 10.32], [0.68, 6.0, 0.04], [7.8, 5.6, 8.18], [3.39, 4.16, 1.32], [9.74, 6.47, 4.0], [4.38, 3.53, 7.03], [1.91, 8.95, 7.1], [11.64, 5.47, 5.74], [1.06, 7.24, 3.63], [5.81, 7.58, 9.91], [8.01, 10.91, 5.58], [2.74, 7.85, 9.92], [8.38, 6.45, 1.19], [10.49, 8.9, 0.67], [10.47, 5.84, 8.62], [5.06, 6.4, 7.39], [11.63, 0.13, 2.38], [4.25, 4.93, 9.71]], "Sr": [[8.13, 1.34, 6.81], [1.58, 0.09, 0.12], [7.32, 6.18, 3.37], [10.78, 6.6, 1.73], [5.16, 3.19, 11.32], [0.57, 9.49, 2.52], [10.12, 1.72, 1.46], [2.34, 4.87, 5.15], [3.13, 6.09, 11.58], [9.88, 4.08, 4.52], [6.9, 9.62, 8.9], [0.26, 7.9, 10.31], [11.0, 1.36, 9.6], [8.39, 9.31, 1.97], [10.02, 0.01, 4.24], [3.76, 7.53, 3.03], [4.48, 9.48, 11.37], [11.44, 10.27, 7.79]]}}, "density": {"method": "The volume that VASP's r²SCAN+rVV10 gave after the learned potential's quench.", "known_error": "It was 4% from the measured density (root mean square) in 45 oxide glasses and dense films.", "g_per_cm3": 7.23}, "thermal_conductivity": {"method": "Calculated by the harmonic theory of Allen and Feldman, in r²SCAN+rVV10 without spin, by our plane-wave PAW DFT code. That relaxed the cell's atoms again at its volume, to 0.003 eV/Å, and found its force constants by perturbation theory, at 500 eV and Γ. They were interpolated to 4×4×4 wavevectors, with the long-ranged forces of the Born charges. A mode's diffusivity sums its couplings to the others by the heat flux, and we gave that sum's delta function a Gaussian's standard deviation of 0.87 meV, which is four spacings of the lower half of the modes. The modes have Bose–Einstein statistics, and the structure is frozen at every temperature. Anharmonicity, the long free paths of sound waves, any electrons' heat and a film's interfaces are left out.", "known_error": "It usually reads low, and it failed its check on films. For about 55 bulk oxide glasses at room temperature, it gave a median 0.8 of the measured value, and 0.65 to 1.1 for eight in ten. About a quarter of those were measured as diffusivities, which we multiplied by our own heat capacities. For 19 oxide and nitride films the median was 0.8 too, but that range was 0.5 to 1.6, and it predicted the changes between one laboratory's films no better than assuming none. In–Zn and In–Ga–Zn oxides read 0.45 to 0.75, and no oxide of Hf or Zr could be checked. Other temperatures are nearly unchecked, and the cold values can be much lower still, as Si₃N₄'s was at 100 K.", "at_300_k_w_per_m_k": 0.642, "along_x_y_and_z_at_300_k_w_per_m_k": [0.61, 0.672, 0.643], "by_temperature_w_per_m_k": {"100 K": 0.374, "150 K": 0.48, "200 K": 0.554, "250 K": 0.606, "300 K": 0.642, "400 K": 0.686, "500 K": 0.71, "600 K": 0.725}}, "dielectric_response": {"method": "Perturbation theory in r²SCAN+rVV10 by our DFT code, on a shifted 2×2×2 mesh, with the ions' part from the harmonic modes at Γ. One soft mode can dominate that part in a cell.", "known_error": "These weren't themselves checked against measurements. In 356 oxide cells both constants were a median 2% above those of a method in VASP, whose static constant erred by about 25% against measured oxides. That one was 1.6 to 1.8 times too high for five of nine films with much La or Zr, and only 0.4 to 0.6 of the four highest measured constants, those of Nb₂O₅, SrTa₂O₆, LaLuO₃ and a bismuth borate.", "electronic_dielectric_constant": 4.43, "static_dielectric_constant": 16.3, "mean_born_charges_e": {"Hf": 4.14, "N": -2.85, "O": -2.42, "Sr": 2.53}}, "run_times": ["r²SCAN+rVV10 relaxation, perturbation theory with a field and Allen–Feldman sums in our DFT code (101 atoms): 1,099 s on 16 vCPUs (AMD EPYC)."]}